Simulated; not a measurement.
{"material": "LaCu5", "structure_type": "space group P6/mmm", "space_group": "P6/mmm (191)", "method": "Plane-wave PAW DFT, on a perfect, fully ordered crystal. r²SCAN, PBEsol and RPBE each relaxed it at 0 K within its space group, and searched its primitive cell for a lower electronic or magnetic state. Each keeps its own lattice. The main method is r²SCAN, whose lattice and moments any further method takes, with no such search. Spin–orbit coupling is left out unless it's named. Each film or square line is a flawless single crystal at 295 K, with the bulk's bands, and with walls that are assumed to scatter every electron diffusely. Grain boundaries, liners, surface states and confinement are left out, so the narrowest widths only show that model's limit. It's solved in the relaxation-time approximation, in which each state takes the transport time of the nearest patch of the Fermi surface in the bulk's full Boltzmann solution for scattering by phonons. A mean is over 192 evenly spread orientations, as for long grains in series.", "lab_check": "This model passed its lab check on elemental metals' films. With diffuse faces the main method differed from 16 measured rises in resistivity of thin single-crystal films, of 6 elemental metals and nearly all from one laboratory, by 39% on average (12 too low), where our limit for passing is 50%, and gave about half of the one magnet's. It differed from 12 less certain values by a factor of 1.5 on average. An earlier study of this model missed a stricter limit on more films. Lines are unchecked. No compound has a firm check.", "conventional_cell_by_method": {"r²SCAN": {"a_A": 5.154, "c_A": 4.0525}, "PBEsol": {"a_A": 5.1026, "c_A": 4.0333}, "RPBE": {"a_A": 5.2605, "c_A": 4.1639}}, "primitive_cell_in_r²SCAN": {"vectors_A": [[5.154, 0.0, 0.0], [-2.577, 4.4635, 0.0], [0.0, 0.0, 4.0525]], "fractional_sites": [["La", 0.0, 0.0, 0.0], ["Cu", 0.3333, 0.6667, 0.0], ["Cu", 0.6667, 0.3333, 0.0], ["Cu", 0.5, 0.0, 0.5], ["Cu", 0.0, 0.5, 0.5], ["Cu", 0.5, 0.5, 0.5]]}, "doubts": ["Some of these results are doubtful; see the notes after them."], "largest_difference_from_a_fuller_solution_on_the_Cartesian_axes_at_5_to_20_nm_percent": {"r²SCAN": 1.8, "PBEsol": 2.0, "RPBE": 1.1, "r²SCAN with spin–orbit coupling": 1.8}, "widths_nm": [2, 3, 4, 5, 7, 10, 15, 20, 30, 50], "mean_resistivity_uohm_cm": {"r²SCAN": {"bulk": 27.3, "film": [56.9, 47.6, 42.7, 39.6, 36.1, 33.3, 31.2, 30.1, 29.1, 28.4], "line": [87.3, 67.5, 57.5, 51.4, 44.4, 39.1, 35.0, 32.9, 31.0, 29.4]}, "PBEsol": {"bulk": 25.3, "film": [54.8, 45.6, 40.7, 37.7, 34.1, 31.4, 29.3, 28.2, 27.2, 26.4], "line": [85.5, 65.7, 55.7, 49.6, 42.5, 37.2, 33.1, 31.0, 29.0, 27.5]}, "RPBE": {"bulk": 28.1, "film": [59.2, 49.4, 44.3, 41.1, 37.3, 34.4, 32.2, 31.1, 30.0, 29.2], "line": [91.4, 70.5, 59.9, 53.5, 46.1, 40.5, 36.1, 34.0, 31.9, 30.3]}, "r²SCAN with spin–orbit coupling": {"bulk": 28.4, "film": [59.0, 49.4, 44.3, 41.2, 37.5, 34.7, 32.5, 31.4, 30.3, 29.5], "line": [90.2, 69.9, 59.5, 53.3, 46.0, 40.6, 36.4, 34.3, 32.2, 30.7]}}, "least_and_most_of_the_orientations_tried_in_r²SCAN_uohm_cm": {"film": {"5 nm": [18.5, 48.6], "10 nm": [16.6, 40.9], "20 nm": [15.6, 37.1]}, "line": {"5 nm": [22.5, 61.4], "10 nm": [18.5, 47.2], "20 nm": [16.5, 40.2]}}, "by_top_face_in_r²SCAN_uohm_cm": {"(0001), with the current along [11-20]": {"film": {"5 nm": 44.7, "10 nm": 39.3, "20 nm": 36.4}, "line": {"5 nm": 59.0, "10 nm": 46.2, "20 nm": 39.7}}, "(0001), with the current at right angles to [11-20]": {"film": {"5 nm": 44.7, "10 nm": 39.3, "20 nm": 36.4}, "line": {"5 nm": 60.8, "10 nm": 47.0, "20 nm": 40.0}}, "(10-10), with the current along [0001]": {"film": {"5 nm": 18.5, "10 nm": 16.6, "20 nm": 15.6}, "line": {"5 nm": 22.5, "10 nm": 18.5, "20 nm": 16.5}}, "(10-10), with the current at right angles to [0001]": {"film": {"5 nm": 46.0, "10 nm": 40.0, "20 nm": 36.7}, "line": {"5 nm": 59.0, "10 nm": 46.2, "20 nm": 39.7}}, "(11-20), with the current along [0001]": {"film": {"5 nm": 18.8, "10 nm": 16.6, "20 nm": 15.6}, "line": {"5 nm": 22.5, "10 nm": 18.5, "20 nm": 16.5}}, "(11-20), with the current at right angles to [0001]": {"film": {"5 nm": 48.6, "10 nm": 40.9, "20 nm": 37.1}, "line": {"5 nm": 60.8, "10 nm": 47.0, "20 nm": 40.0}}, "(10-11), with the current along [-12-10]": {"film": {"5 nm": 48.2, "10 nm": 40.8, "20 nm": 37.0}, "line": {"5 nm": 59.8, "10 nm": 46.8, "20 nm": 40.1}}, "(10-11), with the current at right angles to [-12-10]": {"film": {"5 nm": 40.9, "10 nm": 32.6, "20 nm": 28.6}, "line": {"5 nm": 49.8, "10 nm": 37.0, "20 nm": 30.8}}}, "mean_resistivity_of_a_10_nm_line": {"range_across_methods_as_percent_of_their_mean": 8.6, "over_copper's_in_the_same_functional": {"r²SCAN": 4.81, "PBEsol": 4.64, "RPBE": 4.66, "r²SCAN with spin–orbit coupling": 5.0}}, "mean_resistivity_of_a_5_nm_line": {"range_across_methods_as_percent_of_their_mean": 7.5, "over_copper's_in_the_same_functional": {"r²SCAN": 3.54, "PBEsol": 3.45, "RPBE": 3.47, "r²SCAN with spin–orbit coupling": 3.67}}, "notes_on_the_results": {"doubts": ["In r²SCAN, PBEsol and r²SCAN with spin–orbit coupling the program warned that its phonons hadn't converged with their meshes."]}, "run_times": ["r²SCAN relaxation of the crystal, with a search for lower electronic states, in the DFT code (6 atoms): 60 s on 32 vCPUs (Intel Xeon).", "PBEsol relaxation of the crystal, with a search for lower electronic states, in the DFT code (6 atoms): 58 s on 32 vCPUs (AMD EPYC 9755).", "RPBE relaxation of the crystal, with a search for lower electronic states, in the DFT code (6 atoms): 54 s on 32 vCPUs (AMD EPYC 9755).", "r²SCAN phonons and phonon-limited resistivity, in the DFT code (6 atoms): 2,831 s on 32 vCPUs (Intel Xeon).", "PBEsol phonons and phonon-limited resistivity, in the DFT code (6 atoms): 2,623 s on 32 vCPUs (AMD EPYC).", "RPBE phonons and phonon-limited resistivity, in the DFT code (6 atoms): 917 s on 32 vCPUs (Intel Xeon).", "r²SCAN with spin–orbit coupling phonons and phonon-limited resistivity, in the DFT code (6 atoms): 7,330 s on 32 vCPUs (AMD EPYC 9755)."]}